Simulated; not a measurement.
{"formula": "Nb2V3Mo3", "space_group": "Immm", "property": "relaxed structure and formation energy", "method": {"name": "r²SCAN", "program": "dft", "known_error": "On alloys and other crystals with few anions or none in our tests, it missed measured formation enthalpies by 0.05 eV per atom and volumes by 1.5% on average. Its competing phases and elements may have used any of our builds. Put on one zero, their energies agreed within 0.13 meV per atom in nine of ten, but about one magnetic run in fifty ended in another state."}, "notes": ["A learned potential took the relaxation's first steps, and DFT finished it. No distortion of lower symmetry was looked for, except any that an order of spins or orbitals brings, so the crystal may be unstable against one.", "The hull is built from a list of measured and predicted phases of these elements, in the same method. Most of those were relaxed by a learned potential and then loosely by DFT, which in a few left the potential's cell as it was.", "In our tests the cohesive energies of 22 transition metals missed by 0.4 eV per atom on average, and a compound carries its elements' errors in proportion.", "The states at the Fermi level are averaged over about 0.1 eV.", "A label such as V1 counts that element's sites, in the structure's order.", "The formation energy is relative to bcc Nb, bcc V and bcc Mo.", "Our list of phases has no other structure of this formula, so none was compared."], "structure": {"cell": {"a": 3.123, "b": 4.487, "c": 17.385}, "sites": [["Nb", "4i", 0, 0, 0.2487], ["V", "2a", 0, 0, 0], ["V", "4j", 0.5, 0, 0.3821], ["Mo", "2c", 0.5, 0.5, 0], ["Mo", "4j", 0.5, 0, 0.1189]], "relaxed_in": "r²SCAN", "before_relaxation": {"source": "a calculated one from the Alexandria database", "space_group": "Immm", "cell": {"a": 3.141, "b": 4.501, "c": 17.532}, "sites": [["Nb", "4i", 0, 0, 0.2488], ["V", "2a", 0, 0, 0], ["V", "4j", 0.5, 0, 0.3819], ["Mo", "2c", 0.5, 0.5, 0], ["Mo", "4j", 0.5, 0, 0.1189]]}}, "values": {"formation_energy_eV_per_atom": -0.065, "energy_above_hull_meV_per_atom": 54, "cohesive_energy_eV_per_atom": 5.54, "band_gap_eV": 0.0, "states_at_fermi_level_per_eV_per_atom": 0.88, "unenhanced_sommerfeld_coefficient_mJ_per_K2_per_mol_of_atoms": 2.07, "density_g_per_cm3": 8.54, "volume_Å3_per_atom": 15.22, "magnetic_order": "none", "dimensions_of_bonding": 3, "is_polar": false, "nearest_neighbours_Å": {"V–Mo": 2.58, "Nb–Nb": 2.73}, "neighbours": {"Nb": "6 Nb (4 at 2.73 and 2 at 3.12 Å), 4 Mo (2 at 2.74 and 2 at 3.21 Å) and 4 V (2 at 2.79 and 2 at 3.19 Å)", "V1": "8 Mo (4 at 2.59 and 4 at 2.73 Å) and 6 V (4 at 3.04 and 2 at 3.12 Å)", "V2": "6 Mo (2 at 2.58 and 4 at 2.73 Å), 4 Nb (2 at 2.79 and 2 at 3.19 Å) and 4 V (2 at 3.04 and 2 at 3.12 Å)", "Mo1": "8 V (4 at 2.58 and 4 at 2.73 Å) and 6 Mo (4 at 3.05 and 2 at 3.12 Å)", "Mo2": "6 V (2 at 2.59 and 4 at 2.73 Å), 4 Nb (2 at 2.74 and 2 at 3.21 Å) and 4 Mo (2 at 3.05 and 2 at 3.12 Å)"}, "lowest_mixture_of_other_formulas": [{"formula": "VMo", "space_group": "Pm-3m", "share_of_atoms": 0.375, "formation_energy_eV_per_atom": -0.13, "structure_is_from": "OQMD"}, {"formula": "Nb2V3Mo", "space_group": "R-3m", "share_of_atoms": 0.375, "formation_energy_eV_per_atom": -0.1, "structure_is_from": "Alexandria"}, {"formula": "NbMo", "space_group": "Pm-3m", "share_of_atoms": 0.25, "formation_energy_eV_per_atom": -0.13, "structure_is_from": "OQMD"}], "energy_above_that_mixture_meV_per_atom": 54}, "notes_on_the_results": {"notes": ["No lower state came from starting with parallel or opposed spins."]}, "run_times": {"relaxation_and_ground_state": ["The learned potential PET-OMat, first guess at the structure, which DFT may not use (8 atoms): 11 s on 4 vCPUs (AMD EPYC).", "r²SCAN single point, 19 runs (8 atoms): from 10 s (400 k-points, light settings) to 27 s (336 k-points, spin-polarised, light settings) on 4 vCPUs (AMD EPYC), summing to 6.5 min.", "r²SCAN single point, 4 runs (16 atoms, spin-polarised, light settings): from 15 s to 22 s (both of those: 144 k-points) on 16 vCPUs (AMD EPYC), summing to 73 s.", "r²SCAN relaxation, 2 runs (8 atoms): 8 s (336 k-points, 4 steps) and 14 s (768 k-points, 6 steps) on 16 vCPUs (AMD EPYC).", "r²SCAN single point with band energies (8 atoms, 400 k-points, bands at 300 k-points): 9 s on 16 vCPUs (AMD EPYC).", "Together these used 54 vCPU-minutes."]}}